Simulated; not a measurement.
{"formula": "V3Co3Pt2", "space_group": "Pmmm", "property": "Bader charges", "method": {"name": "r²SCAN, with Bader's analysis of the density", "program": "our DFT code", "known_error": "In our tests on over 100 crystals, our DFT code's and VASP's mean charges of an element differed by 0.01 e in the median, and by about 0.3 e at most, in perchlorates, where our DFT code's match a calculation with all the electrons."}, "notes": ["Sites are numbered by element in the order of the structure's list, and are given only where an element's atoms differ by 0.05 e or more.", "A Bader charge is not an oxidation state: in a salt it's usually smaller, and in an alloy it also counts how the atoms share the space.", "Our own script averages the atoms' charges, and gives any maximum of the density on a bond between two like atoms of a non-metal or metalloid to those atoms.", "Electrons between the atoms, as in an electride, count as an atom's unless the density has a maximum there.", "The values leave out spin–orbit coupling.", "The remaining notes are on the crystal's structure and ground state.", "r²SCAN puts the magnetic metals Cr, Fe and Co too low in energy beside many of their compounds, so one that has been made can seem unstable, most of all where that element is among its competing phases.", "r²SCAN can give a metal moments that are too large, or that the real one lacks, and can choose the wrong order."], "values": {"mean_charges_e": {"V": 1.05, "Co": -0.11, "Pt": -1.42}, "charges_of_unlike_sites_e": {"V1": 0.96, "V2": 1.1, "Co1": -0.01, "Co2": -0.28, "Co3": -0.03}, "mean_basin_volumes_Å3": {"V": 9.8, "Co": 11.7, "Pt": 19.0}}, "structure": {"cell": {"a": 3.735, "b": 3.696, "c": 7.427}, "sites": [["V", "1a", 0, 0, 0], ["V", "2s", 0.5, 0, 0.2575], ["Co", "1c", 0, 0, 0.5], ["Co", "1f", 0.5, 0.5, 0], ["Co", "1h", 0.5, 0.5, 0.5], ["Pt", "2r", 0, 0.5, 0.2555]], "relaxed_in": "r²SCAN", "starting_structure": "a calculated one from the Alexandria database"}, "ground_state": {"method": "r²SCAN", "program": "our DFT code", "energy_above_hull_meV_per_atom": 88, "magnetic_order": "ferrimagnetic"}, "run_times": {"this_property": ["Our DFT code, r²SCAN single point with Bader charges (8 atoms, 900 k-points, spin-polarised): 76 s on 16 vCPUs (Intel Xeon)."]}}